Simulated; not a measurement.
{"formula": "TiNbMoGa", "space_group": "P4mm", "property": "plasma frequency and Fermi velocity", "method": {"name": "r²SCAN", "program": "The DFT code and BoltzTraP2 26.3.1", "known_error": "In our tests on 28 metals, its plasma frequencies missed the measured ones by 13% in the median and were mostly too high, most of all in the magnets Fe and FeSn, at 1.7 and 2.6 times the measured."}, "notes": ["BoltzTraP2 interpolated the bands from 720 irreducible k-points. The sums over the Fermi surface are at 300 K, without spin–orbit coupling. The plasma frequency is Drude's, unscreened. All electrons are taken to have one mean free path λ, which isn't calculated. Correlations that make electrons heavier are left out."], "structure": {"cell": {"a": 3.276, "c": 6.015}, "sites": [["Ti", "1a", 0, 0, 0], ["Nb", "1a", 0, 0, 0.4883], ["Mo", "1b", 0.5, 0.5, 0.2421], ["Ga", "1b", 0.5, 0.5, 0.7517]], "relaxed_in": "r²SCAN", "starting_structure": "a calculated one from the Alexandria database"}, "values": {"plasma_frequency_eV": 2.94, "rms_fermi_velocity_1e5_m_per_s": 3.7, "resistivity_times_mean_free_path_1e-16_ohm_m2": 23.4, "lowest_plasma_frequency_eV": 2.93, "highest_plasma_frequency_eV": 2.94, "resistivity_times_mean_free_path_along_best_axis_1e-16_ohm_m2": 20.8, "resistivity_times_mean_free_path_along_worst_axis_1e-16_ohm_m2": 24.9}, "ground_state": {"method": "r²SCAN", "program": "dft", "energy_above_hull_meV_per_atom": 27, "magnetic_order": "none"}, "notes_on_the_results": {"notes": ["The plasma frequency is 2.94 eV in the ab plane and 2.93 along c, with a root mean square of 2.94. On their own k-mesh, these sums have 0.39 states per eV and atom at the Fermi level.", "The resistivity times λ is 24.9 × 10⁻¹⁶ Ω m² in the ab plane and 20.8 along c, with a harmonic mean of 23.4."]}, "run_times": {"this_property": ["r²SCAN single point with band energies, 5 runs (4 atoms, 648 k-points): from 10 s (bands at 126 k-points) to 20 s (bands at 720 k-points) on 4 vCPUs (AMD EPYC), summing to 67 s.", "BoltzTraP2, band interpolation and Boltzmann transport, 3 runs (4 atoms, 5 bands): from 4 s (126 irreducible k-points) to 7 s (720 irreducible k-points) on 4 vCPUs (AMD EPYC), summing to 16 s.", "Together these used 5.5 vCPU-minutes."]}}